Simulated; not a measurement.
{"formula": "Mg3TeO6", "space_group": "R-3", "property": "point defect", "of": {"defect": "Cl on O's site", "site": ["O", "18f", 0.0291, 0.2017, 0.4006]}, "method": {"name": "r²SCAN supercell at one k-point, searched from several starting structures in PBEsol, corrected for its size, and set against HSE06's band edges", "program": "VASP 6.6.1, with our DFT code for the band edges and the permittivity, and pydefect 0.10.1 for the correction", "known_error": "Twenty donors' levels were 0.15 eV from measured ones on average, but the seven deeper than 0.1 eV were 0.4 off and the worst 1.4; formation energies were 0.5 eV off for Schottky and Frenkel pairs, nearly all in halides, and a like calculation of neutral oxygen vacancies was 0.8 eV off."}, "notes": ["Charges from +1 to −1 were calculated, in a supercell of 80 atoms whose images lie 10.3 Å apart. There, at one mean-value k-point, away from Γ, VASP relaxed twelve defect structures with PBEsol, and then, with r²SCAN, the best at each charge that the defect held. A relaxation stops, often at its first step in the second functional, once it is predicted to gain under 4 meV more in the first or 8 meV in the second, and that gain is counted. One that runs out of steps may have up to 50 meV left. The size correction (after Kumagai and Oba) uses a static permittivity of 7.6 to 9.2 by axis. Of two sites it is on the one that is lowest at a charge of +1, by 0.62 eV in PBEsol. Its other charges were started only there, and on another site its levels may differ.", "The remaining notes are on the crystal's structure and ground state.", "The gap in r²SCAN is typically 20 to 30% too narrow, by our tests."], "caution": "Some of these results are doubtful; see the notes after them.", "values": {"host_band_gap_eV": 5.1, "stable_charges": [1, 0, -1], "transition_levels": [{"charges": "+1/0", "above_valence_band_eV": 4.18, "below_conduction_band_eV": 0.92}, {"charges": "0/-1", "above_valence_band_eV": 4.29, "below_conduction_band_eV": 0.8}], "formation_energy_with_fermi_level_at_valence_band_top_eV": {"+1": -0.46, "0": 3.71, "-1": 8.01}, "formation_energy_with_fermi_level_in_mid_gap_eV": 2.09, "growth_for_these_energies": {"favours_the_defect": "most", "chemical_potentials_from_elements_at_0_K_eV": {"Cl": -1.2, "O": -1.81}, "in_equilibrium_with": ["Cl₂ gas at 1000 K and 1 bar", "solid MgO from the Materials Project", "solid Mg₅Te₄O₁₁Cl₄ (structure by analogy)"]}, "unpaired_electrons": {"+1": 0, "0": 1, "-1": 0}, "capture_of_a_carrier": {"charge_before": 0, "captures": "hole", "zero_phonon_line_eV": 4.18, "relaxation_energy_eV": 1.48, "mean_phonon_energy_meV": 67, "huang_rhys_factor": 22.1, "classical_barrier_to_nonradiative_capture_eV": 1.23, "emission_peak_if_radiative_eV": 2.7, "emission_width_at_300_K_eV": 0.8}}, "structure": {"cell": {"a": 8.6, "c": 10.323}, "sites": [["Mg", "18f", 0.0404, 0.2654, 0.2111], ["Te", "3a", 0, 0, 0], ["Te", "3b", 0, 0, 0.5], ["O", "18f", 0.025, 0.1857, 0.8844], ["O", "18f", 0.0291, 0.2017, 0.4006]], "relaxed_in": "r²SCAN", "starting_structure": "a calculated one from the Materials Project"}, "ground_state": {"method": "r²SCAN", "program": "our DFT code", "energy_above_hull_meV_per_atom": 0, "magnetic_order": "none"}, "notes_on_the_results": {"notes": ["Aligned by the mean electrostatic potential, HSE06's valence-band top lies 0.86 eV below r²SCAN's, and its conduction-band bottom 0.29 eV above r²SCAN's, whose gap is 3.95 eV with the supercell's settings. These values leave out spin–orbit coupling, which hardly changes the ground state's gap. Unless it is said below, a deep level stays put while those edges move, so its depth changes by that edge's shift.", "At a charge of +1, it has 3 Mg at 2.30 to 2.51 Å, 1 Te at 2.42 Å and 3 O at 2.73 to 2.78 Å, where O had 1 Te at 1.92 Å, 3 Mg at 2.02 to 2.27 Å and 2 O at 2.62 to 2.70 Å, and lies 0.4 Å off the site. At a charge of 0, with one unpaired electron and 83% of the atoms' spin on one Te and four O, it has 3 Mg at 2.24 to 2.48 Å, 1 Te at 2.57 Å and 2 O at 2.69 to 2.72 Å, where O had 1 Te at 1.92 Å, 3 Mg at 2.02 to 2.27 Å and 1 O at 2.70 Å, and lies 0.5 Å off the site. At a charge of −1, it has 3 Mg at 2.23 to 2.48 Å, 1 Te at 2.62 Å and 1 O at 2.72 Å, where O had 1 Te at 1.92 Å and 3 Mg at 2.02 to 2.27 Å, and lies 0.5 Å off the site.", "At a charge of 0 the defect can capture a hole from the valence-band top, which frees 4.18 eV. The atoms then move, by 1.8 amu^½ Å in mass-weighted distance, and give 1.48 eV to phonons, so the emission peaks at 2.70 eV. Of that relaxation, 0.40 eV is the correction for the cell's size, mostly for the ions' polarisation beyond it. The motion and its forces are only those within the cell. By the forces that set off that motion, the phonons' mean energy is 67 meV, and so the Huang–Rhys factor is 22. That makes the band 0.74 eV wide at half its height in the cold, and 0.80 eV at 300 K. The two states' parabolas cross 1.2 eV up, which is the classical barrier to capture without light. Any error in HSE06's gap passes into these energies. Stiff modes rule the phonons' mean energy, so the Huang–Rhys factor is a lower bound. The hole is taken from its band's edge, though by this method it first traps itself in this crystal, by 0.80 eV, which would lower the zero-phonon line by as much. In our tests in GaN, this method's emission peaks were 0.15 to 0.9 eV too low.", "Cl₂ and O₂ are taken as no richer than at 1000 K and 1 bar, and all else is at 0 K. With the Fermi level less than 0.46 eV above the valence-band top its energy is below zero, so it would form until it had pushed the Fermi level back. The supercell's shape and volume were held, and the strain around this Cl reaches its images, so the formation energies may be too high or too low.", "The charge 0 is stable by only 0.06 eV, which is within this method's error, so it may not be stable at all. Only the nearest neighbours are listed, so longer bonds may be left out. HSE06 often makes so wide a gap too narrow, by a few tenths of an eV or, in the widest, by over 2 eV, so levels may lie further from one edge or both than is given, and one just inside the true gap may be missed. The edges' error also passes into the formation energies of charged states, and of those with a shallow or localised carrier.", "The remaining notes are on the crystal's structure and ground state.", "Learned potentials relaxed some other structures of this formula and put them higher, and DFT didn't calculate them, so one may still be lower."]}, "run_times": {"this_property": ["Our DFT code, r²SCAN single point (20 atoms, 54 k-points): 5 s on 4 vCPUs (AMD EPYC 9R45).", "Our DFT code, HSE06 single point with band energies (20 atoms, 3×3×3 k-mesh, bands at 2 k-points): 34 s on 16 vCPUs (AMD EPYC).", "Our DFT code, r²SCAN single point with band energies (20 atoms, 108 k-points, bands at 4 k-points): 10 s on 4 vCPUs (AMD EPYC).", "Our DFT code, r²SCAN DFPT Γ-point phonons, permittivity and Born charges with their ground state (20 atoms, 54 k-points, further k-points of its own for the field's response): 30 s on 16 vCPUs (AMD EPYC).", "pydefect, finite-size charge corrections, 13 runs: 2 to 3 s each on 4 vCPUs (AMD EPYC), summing to 30 s.", "Its runs, timed or not, include those on the perfect crystal, and any on an element, but not those behind its hull of competing phases."]}}